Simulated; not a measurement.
{"formula": "InCr2Se4", "space_group": "Fd-3m", "property": "orbital make-up of the electronic states", "method": {"name": "r²SCAN, with Löwdin's projections of the states", "program": "our DFT code", "known_error": "In our tests on 61 crystals, our DFT code and VASP agreed within 0.05 eV on a centre and 1 point on a share nine times in ten, but another choice of orbitals often changes a share by 10 to 60% of itself, and typically moves a centre by 0.1 eV, or by 0.3 for an early metal's d and 0.7 for a metal's p."}, "notes": ["Our DFT code projects the states on free atoms' orbitals, made orthogonal by Löwdin's method, and our own script averages over energy, so counts and shares are approximate.", "A shell's centre is the mean energy of the middle 80% of its filled states, over all its element's atoms, and its marks are the means around their 10% and 90% points. Its count includes its share of the bonds, so a formally empty shell has one too.", "Energies are from the Fermi level, and states are counted down to −17 eV. A shell may have gaps between its marks, so its centre is a mean and needn't be a level. Weight in a distant band can pull a mark far out, and the centre too.", "Densities of states are of both spins, and are converged to about 5%, except beside narrow peaks and in dips. Those at the Fermi level are averaged over about 0.1 eV, so beside a steep edge they take in its tail.", "The rest of the states lies in shells that aren't named, such as most elements' outer s, or in no orbital, as between the atoms. Most metals' empty p shells aren't projected on, so their neighbours' counts and shares take in part of that weight.", "These states are calculated without spin–orbit coupling, which would split In 5p and Se 4p.", "The remaining notes are on the crystal's structure and ground state.", "Without a U, r²SCAN can turn an insulating sulfide or selenide with moments into a metal, as r²SCAN did GaV₄S₈ in our tests, though most such metals had no gap in HSE06 either.", "r²SCAN can give a metal moments that are too large, or that the real one lacks, and can choose the wrong order."], "structure": {"origin_choice": 2, "cell": {"a": 10.925}, "sites": [["In", "8a", 0.125, 0.125, 0.125], ["Cr", "16d", 0.5, 0.5, 0.5], ["Se", "32e", 0.2641, 0.2641, 0.2641]], "relaxed_in": "r²SCAN", "starting_structure": "a calculated one from the Open Quantum Materials Database"}, "values": {"filled_shells": {"In 5s": {"electrons_per_atom": 1.1, "centre_eV": -6.84, "lower_mark_eV": -12.9, "upper_mark_eV": -2.1}, "In 5p": {"electrons_per_atom": 1.5, "centre_eV": null, "lower_mark_eV": null, "upper_mark_eV": -2.3}, "Cr 3d": {"electrons_per_atom": 4.7, "centre_eV": -2.9, "lower_mark_eV": -5.2, "upper_mark_eV": -1.6}, "Se 4p": {"electrons_per_atom": 4.6, "centre_eV": -3.96, "lower_mark_eV": -6.1, "upper_mark_eV": -2.2}}, "states_at_the_fermi_level_per_eV_per_atom": 0.31, "mean_states_per_eV_per_atom_in_ranges_from_the_fermi_level": {"−1.5 to 0 eV": 0.11, "−0.3 to 0 eV": 0.21, "0 to 0.3 eV": 0.43, "0 to 1.5 eV": 0.45}, "shares_at_the_fermi_level_percent": {"Cr 3d": 51, "Se 4p": 28, "In 5p": 8, "In 5s": 5, "the rest": 9}, "states_at_the_fermi_level_per_eV_per_atom_of_its_element": {"In 5s": 0.1, "In 5p": 0.17, "Cr 3d": 0.55, "Se 4p": 0.15}}, "ground_state": {"method": "r²SCAN", "program": "our DFT code", "energy_above_hull_meV_per_atom": 12, "magnetic_order": "ferromagnetic"}, "notes_on_the_results": {"notes": ["Part of In 5p lies far down, among the s bands, which pull its lower mark down to −14.1 eV, and can pull its centre too, which comes out at −6.58 eV, so neither is given as a value.", "Within 1.5 eV of the Fermi level the density of states, per eV and atom and averaged over about 0.1 eV, is highest (0.65) at +0.95 eV. It stays above half of that from +0.03 to +1.08 eV. Unaveraged, it is under 0.002, as in a gap or a very light band, from about −1.43 to −0.93 eV."]}, "run_times": {"this_property": ["Our DFT code, r²SCAN single point with density of states (14 atoms, 6×6×6 k-mesh, 11×11×11 k-mesh for the density of states, spin-polarised): 39 s on 16 vCPUs (AMD EPYC)."]}}